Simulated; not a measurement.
{"material": "amorphous Zr₃₆Hf₃₃Ta₃₁ oxide", "family": "amorphous high-κ oxides", "design": {"base": "Hf", "second": "Zr", "second_percent": 36, "third": "Ta", "third_percent": 31, "fourth": null, "fourth_percent": 0, "nitrogen": 0}, "nominal_atomic_percent": {"Hf": 10.46, "O": 68.3, "Ta": 9.83, "Zr": 11.41}, "method": "One cell of this glass, which learned potentials quenched from the melt and DFT then relaxed. One cell's values scatter about the glass's. Springs kept the hot anions from pairing. So fast a quench leaves more disorder than a real glass has, and the composition may really crystallise or unmix. VASP then calculated the cells in r²SCAN+rVV10 at one k-point, without spin. A cell counts as relaxed if no force is over 0.15 eV/Å. A learned potential proposes how the ions follow a strain or a field, and directions in which it slides are pinned. That can leave one cell's modulus a fifth too high. The moduli are Voigt's averages, an upper bound. Neighbours are counted within 1.32 times the cation's usual distance to its three nearest anions, and their means are over the cations. The mean bond length averages each kind of bond's median. The formation energy is from the elements' crystals and molecules, whose runs had their own cutoff and k-meshes, with no correction. The electrons' responses are plain r²SCAN's. The spectrum is of independent electrons on a finer mesh, with the empty bands raised by HSE06's shift. Tauc's line is fitted where α is 30,000 to 200,000 per cm, and no gap is given where it ends well below the cells' lowest transitions. The index is at 633 nm, from ε∞ in a finite field, with that spectrum's dispersion.", "check_against_measurements": {"summary": "Against measurements on dense films and bulk glasses of oxides and oxynitrides, this method's mean error, and its root-mean-square error in a change, were: density 1% low and 5% (45 cases); Young's modulus 18% low and 21% (29 cases); index 1% high and 3% (34 cases); dielectric constant κ 3% low and 37% (76 cases); Tauc gap 13% low and 23% (31 cases, and 1 with no value). Over amorphous materials of all sorts, they were 1% high and 2% for 50 bond lengths, and 1% high and 13% for 53 coordination numbers. No formation energy or thermal conductivity was compared.", "properties": {"density": {"bar": "met", "least_change_taken_as_resolved": "12%"}, "Young's modulus": {"bar": "missed, with an error in a change of 21% (23% among films), against a bar of 11% and 64% for predicting no change", "least_change_taken_as_resolved": "26%"}, "refractive index": {"bar": "missed, with an error in a change of 4.1% among films, against a bar of 3.5% and 19% for predicting no change", "least_change_taken_as_resolved": "7%"}, "dielectric constant κ": {"bar": "missed, with an error in a change of 37% (45% among films), against a bar of 15% and 90% for predicting no change", "least_change_taken_as_resolved": "57%"}, "Tauc gap": {"bar": "missed, with an error in a change of 23%, against a bar of 9% and 39% for predicting no change", "least_change_taken_as_resolved": "26%"}, "mean bond length": {"bar": "missed, with an error in a change of 2.7% among films, against a bar of 2% and 22% for predicting no change", "least_change_taken_as_resolved": "4%"}, "mean coordination number": {"bar": "missed, with an error in a change of 13% (15% among films), against a bar of 10% and 69% for predicting no change", "least_change_taken_as_resolved": "17%"}}}, "known_limit": "In the comparison with measurements, five of nine films with much La or Zr had a calculated κ of 1.6 to 1.8 times the measured one, though two of LaLuO₃ had a third too little. So a rise in κ that comes from adding either may not be real.", "atoms_in_the_cell": {"Hf": 11, "O": 69, "Ta": 10, "Zr": 11}, "density_g_per_cm3": 7.394, "youngs_modulus_gpa": 105.704, "mean_coordination": 6.188, "mean_bond_length_angstrom": 2.064, "formation_energy_ev_per_atom": -3.466, "bulk_modulus_gpa": 98.116, "shear_modulus_gpa": 40.026, "failures": [], "structure_from_the_learned_potential": {"cubic_cell_side_angstrom": 11.01, "positions_angstrom": {"Hf": [[6.391, 0.695, 0.738], [2.978, 10.028, 2.918], [9.071, 6.633, 9.849], [10.209, 4.145, 0.693], [9.284, 1.329, 1.818], [1.431, 0.889, 0.673], [11.006, 4.115, 8.459], [6.644, 8.353, 5.407], [7.539, 0.337, 4.43], [4.559, 1.116, 5.881], [5.8, 3.618, 8.486]], "O": [[4.527, 2.81, 7.171], [2.33, 10.091, 0.98], [6.592, 5.025, 7.327], [7.48, 9.356, 1.168], [6.259, 6.438, 1.175], [1.717, 0.866, 2.763], [0.379, 0.315, 5.162], [4.791, 4.304, 2.066], [4.783, 8.015, 6.225], [3.075, 0.622, 10.243], [1.278, 1.011, 8.835], [5.754, 4.816, 10.372], [9.735, 8.313, 10.701], [3.359, 0.016, 4.63], [8.651, 1.036, 6.07], [5.561, 10.834, 10.115], [8.491, 3.201, 1.282], [7.163, 8.659, 7.414], [3.982, 6.398, 9.206], [10.864, 7.284, 4.661], [5.995, 7.122, 3.91], [1.309, 9.112, 3.48], [6.605, 9.604, 3.769], [7.234, 0.937, 2.487], [7.88, 10.659, 8.556], [9.583, 7.665, 8.023], [4.004, 8.375, 3.173], [4.298, 0.442, 7.843], [6.071, 10.701, 6.044], [10.13, 2.931, 9.887], [10.895, 5.1, 2.22], [3.51, 2.57, 4.375], [9.148, 1.984, 3.751], [2.322, 9.536, 7.332], [4.902, 8.738, 9.02], [10.831, 9.132, 6.427], [8.296, 0.88, 10.977], [1.413, 6.866, 8.383], [2.896, 5.146, 0.198], [10.24, 2.514, 7.407], [8.912, 5.051, 8.577], [7.155, 7.188, 9.616], [1.224, 7.433, 1.001], [8.557, 9.54, 5.474], [4.78, 10.474, 1.529], [4.747, 5.06, 5.121], [10.988, 2.318, 1.289], [6.106, 1.925, 4.767], [7.057, 4.4, 3.08], [4.197, 2.892, 9.668], [2.467, 6.081, 3.456], [2.338, 1.44, 6.526], [2.695, 2.485, 0.971], [9.917, 8.148, 2.519], [8.533, 3.913, 5.559], [11.001, 5.471, 10.187], [4.684, 8.167, 0.474], [7.259, 2.356, 8.59], [2.6, 8.641, 9.86], [1.892, 3.531, 8.477], [10.164, 10.763, 8.221], [9.304, 10.566, 3.073], [2.394, 7.002, 6.07], [0.531, 2.935, 4.799], [10.541, 5.275, 6.754], [8.052, 6.85, 5.721], [8.517, 5.432, 0.404], [5.934, 2.664, 0.678], [10.567, 10.831, 0.851]], "Ta": [[6.932, 4.457, 1.262], [5.496, 6.834, 10.314], [8.974, 9.385, 7.406], [3.862, 9.879, 10.669], [2.942, 1.888, 8.495], [9.368, 9.311, 1.204], [8.342, 5.362, 6.734], [1.852, 1.632, 4.516], [9.728, 2.461, 5.462], [3.961, 3.673, 0.458]], "Zr": [[3.886, 6.785, 4.617], [0.41, 7.09, 6.596], [5.959, 10.222, 8.143], [0.939, 10.867, 7.161], [5.889, 8.325, 2.273], [3.306, 7.886, 7.788], [8.993, 1.435, 8.952], [1.903, 6.713, 10.375], [5.312, 3.685, 3.972], [10.524, 9.36, 4.306], [0.755, 6.753, 2.812]]}}, "structure_relaxed_by_dft": {"cubic_cell_side_angstrom": 10.971, "positions_angstrom": {"Hf": [[6.384, 0.661, 0.745], [2.952, 10.008, 2.901], [9.05, 6.603, 9.816], [10.174, 4.133, 0.69], [9.263, 1.336, 1.816], [1.414, 0.887, 0.609], [0.0, 4.106, 8.431], [6.617, 8.325, 5.373], [7.503, 0.349, 4.429], [4.533, 1.11, 5.869], [5.782, 3.633, 8.452]], "O": [[4.521, 2.808, 7.142], [2.313, 10.058, 0.957], [6.575, 5.063, 7.325], [7.423, 9.358, 1.128], [6.247, 6.432, 1.161], [1.703, 0.872, 2.737], [0.366, 0.341, 5.147], [4.797, 4.302, 2.079], [4.765, 7.998, 6.203], [3.093, 0.615, 10.192], [1.254, 1.011, 8.862], [5.744, 4.8, 10.34], [9.703, 8.315, 10.616], [3.317, 0.025, 4.623], [8.621, 1.017, 6.083], [5.549, 10.773, 10.082], [8.462, 3.183, 1.274], [7.134, 8.613, 7.381], [3.975, 6.345, 9.138], [10.801, 7.264, 4.635], [5.961, 7.094, 3.885], [1.293, 9.074, 3.454], [6.593, 9.575, 3.737], [7.205, 0.954, 2.49], [7.847, 10.614, 8.52], [9.523, 7.591, 7.954], [3.972, 8.354, 3.163], [4.297, 0.442, 7.822], [6.042, 10.644, 6.011], [10.099, 2.923, 9.856], [10.843, 5.053, 2.247], [3.51, 2.572, 4.37], [9.104, 1.967, 3.759], [2.326, 9.523, 7.303], [4.9, 8.676, 9.013], [10.795, 9.109, 6.404], [8.283, 0.856, 10.945], [1.394, 6.815, 8.345], [2.906, 5.136, 0.21], [10.244, 2.478, 7.393], [8.896, 5.014, 8.559], [7.147, 7.162, 9.58], [1.185, 7.41, 0.997], [8.525, 9.515, 5.444], [4.757, 10.423, 1.531], [4.732, 5.05, 5.136], [10.963, 2.315, 1.271], [6.089, 1.913, 4.771], [7.059, 4.408, 3.094], [4.205, 2.877, 9.637], [2.453, 6.034, 3.436], [2.325, 1.444, 6.526], [2.701, 2.457, 0.959], [9.854, 8.113, 2.485], [8.466, 3.873, 5.582], [10.968, 5.452, 10.16], [4.61, 8.107, 0.488], [7.242, 2.369, 8.569], [2.581, 8.601, 9.798], [1.898, 3.526, 8.471], [10.132, 10.693, 8.226], [9.28, 10.531, 3.027], [2.373, 6.996, 6.033], [0.532, 2.957, 4.788], [10.502, 5.235, 6.713], [8.031, 6.829, 5.649], [8.495, 5.425, 0.413], [5.923, 2.647, 0.689], [10.551, 10.793, 0.827]], "Ta": [[6.913, 4.449, 1.272], [5.471, 6.822, 10.262], [8.943, 9.347, 7.372], [3.849, 9.829, 10.63], [2.94, 1.885, 8.483], [9.324, 9.295, 1.173], [8.328, 5.368, 6.708], [1.844, 1.644, 4.483], [9.707, 2.448, 5.462], [3.972, 3.656, 0.468]], "Zr": [[3.863, 6.763, 4.591], [0.398, 7.065, 6.568], [5.939, 10.169, 8.111], [0.93, 10.84, 7.155], [5.855, 8.302, 2.256], [3.289, 7.844, 7.749], [8.968, 1.426, 8.92], [1.889, 6.685, 10.346], [5.322, 3.684, 3.984], [10.474, 9.331, 4.276], [0.734, 6.714, 2.808]]}}, "run_times": ["melt and quench on the learned potential PET-MAD-S 1.6 (with VASP's single points, to correct its pressure), 6 runs (98 to 104 atoms): 5,391 to 12,077 s each on 4 vCPUs (AMD EPYC).", "r²SCAN+rVV10 relaxation in VASP, 6 runs (98 to 104 atoms): 454 to 2,474 s each on 16 vCPUs (AMD EPYC, Intel Xeon).", "r²SCAN response to a field in VASP, 4 runs (98 to 104 atoms): 1,795 to 2,354 s each on 16 vCPUs (AMD EPYC).", "r²SCAN+rVV10 force constants in VASP, 4 runs (98 to 104 atoms): 612 to 1,220 s each on 16 vCPUs (AMD EPYC).", "r²SCAN+rVV10 elastic constants in VASP, 6 runs (98 to 104 atoms): 1,059 to 1,861 s each on 16 vCPUs (AMD EPYC, Intel Xeon).", "HSE06 levels in VASP, 4 runs (98 to 104 atoms): 232 to 695 s each on 16 vCPUs (AMD EPYC).", "r²SCAN optical spectrum in VASP, 4 runs (98 to 104 atoms): 545 to 2,161 s each on 16 vCPUs (AMD EPYC, Intel Xeon)."]}